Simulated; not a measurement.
{"series": "Capture at the levels of Al_Zn–v_In in crystalline InGaZnO₄, with Ga and Zn ordered in rows", "what_changes": "the charge", "about": "These values are gathered from the members' own records, and the series may have further members that aren't given here. A pair of members is compared in the methods that have both. The methods disagree on it if two put it in opposite orders, each by more than any stated margin, and it's otherwise too close to tell if one is within that margin. Signs are counted likewise. A percentage is null where the mean size is within the margin. Agreement between methods doesn't show that they're right.", "quantities": [{"quantity": "the level above the valence band, in eV", "methods_and_checks": ["DFT, in supercells of 120 to 224 sites, with the screened hybrid HSE06, r²SCAN with 1/ε∞ of exact exchange (DD-r²SCAN), the middle-range hybrid HISS and plain r²SCAN. Each has its own band edges and its own curves, along the line between the two charges' minima. A small v is a vacancy. HSE06's levels passed their lab check, missing 55 measured ones, mostly in Si, Ge and GaN, by 0.13 eV on average (10% of the gap), while HISS's and r²SCAN's failed it. HSE06's differences within a host missed by 0.14 eV, nearly their own mean size, its only three in oxides were about 0.4 eV too shallow, and no gate oxide or silicon nitride was checked."], "members": [{"member": "(0/-1)", "note": "It lies on site 2 of In's 2 kinds (6 O at a mean 2.19 Å in the crystal). 0 is never the stable charge. Its own record has further notes. The search for starts, in HSE06 or r²SCAN, met a state well under its own lowest Al_Zn–v_In(0), at this charge or another, in which the host had rearranged further or another defect had formed. That state wasn't taken as a start.", "HSE06": 0.76, "DD-r²SCAN": 1.44, "HISS": 1.36}, {"member": "(-1/-2)", "note": "It lies on site 2 of In's 2 kinds (6 O at a mean 2.19 Å in the crystal).", "HSE06": 1.28, "DD-r²SCAN": 1.97, "HISS": 1.87, "r²SCAN": 0.46}], "agreement": {"margin": 0.03, "all methods": {"on_each_member's_sign": {"disagree": 0}, "on_each_pair's_order": {"disagree": 0}}, "DD-r²SCAN against HSE06": {"on_each_member's_sign": {"disagree": 0}, "on_each_pair's_order": {"disagree": 0}, "mean_difference": 0.685, "mean_absolute_difference_as_percent_of_the_mean_size": 67.2, "mean_absolute_difference_in_changes_between_members_as_percent_of_their_mean_size": 1.9}, "HISS against HSE06": {"on_each_member's_sign": {"disagree": 0}, "on_each_pair's_order": {"disagree": 0}, "mean_difference": 0.595, "mean_absolute_difference_as_percent_of_the_mean_size": 58.3, "mean_absolute_difference_in_changes_between_members_as_percent_of_their_mean_size": 1.9}}}, {"quantity": "the mean of the two charges' relaxation energies, in eV", "methods_and_checks": ["DFT, in supercells of 120 to 224 sites, with the screened hybrid HSE06, r²SCAN with 1/ε∞ of exact exchange (DD-r²SCAN), the middle-range hybrid HISS and plain r²SCAN. Each has its own band edges and its own curves, along the line between the two charges' minima. A small v is a vacancy. These missed their lab check: 20 in HSE06, mostly in GaN, were too large by 0.17 eV on average (53% of their mean), as an offset and not a factor, though changes within a host were good to 28%."], "members": [{"member": "(0/-1)", "note": "It lies on site 2 of In's 2 kinds (6 O at a mean 2.19 Å in the crystal). 0 is never the stable charge. Its own record has further notes. HSE06's rests on an extended curve.", "HSE06": 1.22, "DD-r²SCAN": 1.39, "HISS": 1.5}, {"member": "(-1/-2)", "note": "It lies on site 2 of In's 2 kinds (6 O at a mean 2.19 Å in the crystal). HSE06's and r²SCAN's rest on an extended curve.", "HSE06": 1.13, "DD-r²SCAN": 1.24, "HISS": 1.33, "r²SCAN": 0.5}], "agreement": {"margin": 0.03, "all methods": {"on_each_member's_sign": {"disagree": 0}, "on_each_pair's_order": {"disagree": 0}}, "DD-r²SCAN against HSE06": {"on_each_member's_sign": {"disagree": 0}, "on_each_pair's_order": {"disagree": 0}, "mean_absolute_difference_as_percent_of_the_mean_size": 11.9, "mean_absolute_difference_in_changes_between_members_as_percent_of_their_mean_size": 66.7}, "HISS against HSE06": {"on_each_member's_sign": {"disagree": 0}, "on_each_pair's_order": {"disagree": 0}, "mean_absolute_difference_as_percent_of_the_mean_size": 20.4, "mean_absolute_difference_in_changes_between_members_as_percent_of_their_mean_size": 88.9}}}, {"quantity": "the classical barrier to capturing an electron, in eV, where the level is in the gap and the curves give one under 2.5", "methods_and_checks": ["DFT, in supercells of 120 to 224 sites, with the screened hybrid HSE06, r²SCAN with 1/ε∞ of exact exchange (DD-r²SCAN), the middle-range hybrid HISS and plain r²SCAN. Each has its own band edges and its own curves, along the line between the two charges' minima. A small v is a vacancy. These missed their lab check: half of 16 in HSE06 were 0.12 to 2.3 eV where the measured activation energy is under 0.09, so a high one doesn't show that the real capture is slow."], "members": [{"member": "(0/-1)", "note": "It lies on site 2 of In's 2 kinds (6 O at a mean 2.19 Å in the crystal). 0 is never the stable charge. Its own record has further notes. HSE06's, DD-r²SCAN's and HISS's rest on an extended curve."}, {"member": "(-1/-2)", "note": "It lies on site 2 of In's 2 kinds (6 O at a mean 2.19 Å in the crystal).", "HSE06": 0.05}]}, {"quantity": "the classical barrier to capturing a hole, in eV, where the level is in the gap and the curves give one under 2.5", "methods_and_checks": ["DFT, in supercells of 120 to 224 sites, with the screened hybrid HSE06, r²SCAN with 1/ε∞ of exact exchange (DD-r²SCAN), the middle-range hybrid HISS and plain r²SCAN. Each has its own band edges and its own curves, along the line between the two charges' minima. A small v is a vacancy. These missed their lab check: half of 16 in HSE06 were 0.12 to 2.3 eV where the measured activation energy is under 0.09, so a high one doesn't show that the real capture is slow."], "members": [{"member": "(0/-1)", "note": "It lies on site 2 of In's 2 kinds (6 O at a mean 2.19 Å in the crystal). 0 is never the stable charge. Its own record has further notes. HSE06's and DD-r²SCAN's rest on an extended curve.", "HSE06": 0.04, "DD-r²SCAN": 0.0, "HISS": 0.0}, {"member": "(-1/-2)", "note": "It lies on site 2 of In's 2 kinds (6 O at a mean 2.19 Å in the crystal). HSE06's, DD-r²SCAN's, HISS's and r²SCAN's rest on an extended curve.", "HSE06": 0.02, "HISS": 0.08, "r²SCAN": 0.0}]}]}